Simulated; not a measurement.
{"formula": "Cu2ZnIn2S5", "space_group": "Cm", "property": "pair of antisites", "of": {"defect": "Cu and Zn on each other's sites", "charge": 0}, "method": {"name": "r²SCAN supercell, relaxed in a fixed cell", "program": "dft", "known_error": "It wasn't checked against measurement; in our tests larger cells changed it by up to 0.52 eV, and may change it by more where the two atoms aren't neighbours or leave their sites."}, "notes": ["Two nearby atoms of unlike elements, from among Cu, In and Zn, were exchanged in a supercell of 60 atoms that repeats every 11.0 Å, and all atoms were relaxed in the fixed cell.", "Only the neutral defect was calculated, though in a crystal with a gap a charged one may cost less.", "An element's sites are numbered in the order in which the structure lists them.", "The remaining notes are on the crystal's structure and ground state.", "r²SCAN puts Cu's and Ag's filled d levels too high, so such a compound's gap is typically 0.6 to 1.1 eV too narrow, and can close."], "structure": {"cell": {"a": 20.263, "b": 3.91, "c": 5.477, "beta": 105.68}, "sites": [["Cu", "2a", 0, 0, 0], ["Cu", "2a", 0.1998, 0, 0.2017], ["Zn", "2a", 0.4062, 0, 0.4154], ["In", "2a", 0.5965, 0, 0.6031], ["In", "2a", 0.8025, 0, 0.8183], ["S", "2a", 0.1005, 0, 0.3269], ["S", "2a", 0.3004, 0, 0.5311], ["S", "2a", 0.4963, 0, 0.7749], ["S", "2a", 0.7001, 0, 0.98], ["S", "2a", 0.9073, 0, 0.1755]], "relaxed_in": "r²SCAN", "starting_structure": "a calculated one from the Materials Project"}, "values": {"energy_to_exchange_two_nearby_atoms_eV": 0.02}, "ground_state": {"method": "r²SCAN", "program": "dft", "energy_above_hull_meV_per_atom": 12, "magnetic_order": "none"}, "notes_on_the_results": {"notes": ["The cheapest pair is Cu1–Zn (3.79 Å), whose exchange takes 0.02 eV.", "The mean distance to the atoms that were nearest to each site goes from 2.31 to 2.35 Å with Zn on Cu1's site (4 S) and from 2.35 to 2.31 Å with Cu on Zn's site (4 S).", "The crystal's gap in r²SCAN is 0.32 eV, and the swap leaves no level deep in it, and no free electrons or holes.", "A learned potential (PET-OMat) gave DFT its first guesses, and found no other low minimum by pushing the atoms around this pair, leaving aside any in which it goes back. Also relaxed: Cu1–Zn (3.87 Å), 0.04 eV higher; In2–Zn (3.90 Å), 0.05 eV higher; In2–Zn (3.95 Å), 0.07 eV higher; Cu1–In2 (3.85 Å), 0.25 eV higher; Cu2–Zn (4.03 Å), 0.31 eV higher; In1–Zn (3.71 Å), 0.36 eV higher; Cu2–In2 (3.86 Å), 0.71 eV higher; Cu2–In2 (3.97 Å), 0.81 eV higher; Cu1–In1 (3.83 Å), 0.83 eV higher; Cu1–In1 (3.88 Å), 0.96 eV higher. Further pairs were relaxed only with that potential, which puts Cu2–In1 (3.94 Å) and Cu2–In1 (3.90 Å) higher, though it can misrank them."]}, "run_times": {"this_property": ["The learned potential PET-OMat, relaxations of a supercell with an antisite pair (60 atoms, 13 defect positions): 42 s on 16 vCPUs (AMD EPYC).", "r²SCAN relaxation in a fixed cell, 12 runs (60 atoms, 8 k-points, 4 steps): 47 s to 3.5 min each on 4 vCPUs, summing to 28 min.", "r²SCAN single point, 18 runs (60 atoms, 8 k-points, spin-polarised): 62 s to 4.8 min each on 4 vCPUs, summing to 42 min.", "r²SCAN single point, 6 runs (60 atoms): from 30 s (8 k-points, spin-polarised) to 1.8 min (48 k-points) on 16 vCPUs, summing to 6.7 min.", "r²SCAN single point, 2 runs (60 atoms, 8 k-points, spin-polarised): 5 s each on one H100 GPU.", "r²SCAN single point, 2 runs (10 atoms): 10 s (48 k-points) and 39 s (288 k-points) on 4 vCPUs (Intel Xeon 6975P-C).", "Together these used 6.6 vCPU-hours and 9 s of an H100.", "Its runs, timed or not, include those on the perfect crystal."]}}